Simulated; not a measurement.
{"formula": "BaCaCdCl6", "space_group": "P-31c", "property": "refractive index and optical absorption", "method": {"name": "r²SCAN+rVV10 by independent particles, moved to HSE06's gap, without excitons, local fields, phonons or spin–orbit coupling", "program": "dft", "known_error": "In our tests on 54 crystals with direct gaps over 1.2 eV, it missed the refractive index measured below the gap by 3% on average, while Abbe numbers were about a quarter too high, and absorption near the edge was often only half the measured."}, "notes": ["The onsets rest on HSE06's gap, which is too narrow in such halides, and leave out excitons, which lower a real edge and so take back part of that error. In our tests on five, that gap lay from 1.5 eV under the measured edge of absorption to 0.3 above it.", "The remaining notes are on the crystal's structure and ground state.", "The gap of a halide in r²SCAN+rVV10 is typically 25 to 35% too narrow, by our tests."], "values": {"refractive_index_at_long_wavelengths": 1.69, "electronic_permittivity": 2.87, "refractive_index_at_589_nm": 1.72, "refractive_index_at_589_nm_by_polarisation": {"across c": 1.72, "along c": 1.71}, "birefringence_at_long_wavelengths": 0.009, "birefringence_at_589_nm": 0.01, "abbe_number": 42, "onset_of_direct_absorption_at_1_per_μm_eV": 6.05, "onset_above_band_gap_eV": 0.13, "onset_of_direct_absorption_at_10_per_μm_eV": 6.33, "direct_absorption_at_589_nm_per_μm": 0, "efficiency_of_an_ideal_solar_cell_0.5_μm_thick_by_direct_absorption_percent": 0.0}, "structure": {"cell": {"a": 6.909, "c": 13.088}, "sites": [["Ba", "2b", 0, 0, 0], ["Ca", "2c", "1/3", "2/3", 0.25], ["Cd", "2d", "2/3", "1/3", 0.25], ["Cl", "12i", 0.01, 0.3693, 0.6341]], "relaxed_in": "r²SCAN+rVV10", "starting_structure": "a calculated one from the Alexandria database"}, "ground_state": {"method": "r²SCAN+rVV10", "program": "dft", "energy_above_hull_meV_per_atom": 48, "magnetic_order": "none"}, "notes_on_the_results": {"notes": ["Every transition is moved up by 0.80 eV, which makes the least direct gap 5.92 eV, as in HSE06. That is also its band gap.", "The transition across r²SCAN+rVV10's least direct gap, at Γ, is weak: its Kane energy 2|p|²/m is 0.52 eV, as a mean over polarisations (0.79 across c and 0.00 along c). That is summed over the 2 transitions within about 0.03 eV of the lowest. The first transition at that point whose mean Kane energy is 1 eV or more lies 0.12 eV higher.", "Up to 13 eV, the mean ε₂, smoothed by 0.1 eV, has peaks of 1.6 at 6.8 eV and 5.3 at 8.2 eV."]}, "run_times": {"this_property": ["HSE06 single point with band energies (18 atoms, 12 k-points, bands at 3 k-points): 44 s on 16 vCPUs (Intel Xeon).", "r²SCAN+rVV10 single point with independent-particle optics (18 atoms, 48 k-points, 197 bands, k·p interpolation between the k-points): 87 s on 4 vCPUs (Intel Xeon).", "r²SCAN+rVV10 single point with independent-particle optics (18 atoms, 48 k-points, 1 k-point for the optics, 72 empty bands): 43 s on 4 vCPUs (Intel Xeon).", "Together these used 20 vCPU-minutes."]}}